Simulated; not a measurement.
{"formula": "Ag2GaSnSe4", "space_group": "I-4", "property": "plasma frequency and Fermi velocity", "method": {"name": "r²SCAN+rVV10", "program": "The DFT code and BoltzTraP2 26.3.1", "known_error": "In our tests on 28 metals, its plasma frequencies missed the measured ones by 13% in the median and were mostly too high, most of all in the magnets Fe and FeSn, at 1.7 and 2.6 times the measured."}, "notes": ["BoltzTraP2 interpolated the bands from 146 irreducible k-points. The sums over the Fermi surface are at 300 K, without spin–orbit coupling. The plasma frequency is Drude's, unscreened. All electrons are taken to have one mean free path λ, which isn't calculated. Correlations that make electrons heavier are left out.", "These are the figures of the magnetic order that is given, and can change much with that order."], "caution": "The crystal's structure or ground state is in some doubt; see the notes after the results.", "structure": {"cell": {"a": 6.05, "c": 11.8}, "sites": [["Ag", "2a", 0, 0, 0], ["Ag", "2c", 0, 0.5, 0.25], ["Ga", "2b", 0, 0, 0.5], ["Sn", "2d", 0, 0.5, 0.75], ["Se", "8g", 0.2267, 0.2408, 0.3844]], "relaxed_in": "r²SCAN+rVV10", "starting_structure": "a calculated one from the Alexandria database"}, "values": {"plasma_frequency_eV": 1.59, "rms_fermi_velocity_1e5_m_per_s": 2.17, "resistivity_times_mean_free_path_1e-16_ohm_m2": 46.7, "lowest_plasma_frequency_eV": 1.15, "highest_plasma_frequency_eV": 1.77, "resistivity_times_mean_free_path_along_best_axis_1e-16_ohm_m2": 38.8, "resistivity_times_mean_free_path_along_worst_axis_1e-16_ohm_m2": 78.8, "spin_polarisation_of_current_percent": -19}, "ground_state": {"method": "r²SCAN+rVV10", "program": "dft", "energy_above_hull_meV_per_atom": 103, "magnetic_order": "ferromagnetic", "kind_of_order_is_decided_in_this_method": false}, "notes_on_the_results": {"notes": ["The plasma frequency is 1.77 eV in the ab plane and 1.15 along c, with a root mean square of 1.59.", "The resistivity times λ is 38.8 × 10⁻¹⁶ Ω m² in the ab plane and 78.8 along c, with a harmonic mean of 46.7.", "The mean plasma frequency is 1.01 eV for the majority spin and 1.23 eV for the minority spin, which add in squares. In these sums the two spins have 0.34 and 0.21 states per eV and atom, with root-mean-square velocities of 1.75 and 2.70 × 10⁵ m/s. With one relaxation time, the current's spin polarisation is 19%, in favour of the minority spin.", "The remaining notes are on the crystal's structure and ground state.", "The magnetic order is undecided, since no order with opposed spins was tried. DFT often gives a metal weak moments that the real one lacks, so this one's may not be real."]}, "run_times": {"this_property": ["r²SCAN+rVV10 single point with band energies, 3 runs (8 atoms, 432 k-points, spin-polarised): from 25 s (bands at 67 k-points) to 66 s (bands at 320 k-points) on 16 vCPUs (AMD EPYC), summing to 2.1 min.", "BoltzTraP2, band interpolation and Boltzmann transport, 2 runs (8 atoms, 2 bands): 2 s (67 irreducible k-points) and 2 s (146 irreducible k-points) on 4 vCPUs (Intel Xeon).", "Together these used 33 vCPU-minutes."]}}